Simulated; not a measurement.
{"formula": "LaMgRu2Ge2", "space_group": "P4mm", "property": "Bader charges", "method": {"name": "r²SCAN, with Bader's analysis of the density", "program": "our DFT code", "known_error": "In our tests on over 100 crystals, our DFT code's and VASP's mean charges of an element differed by 0.01 e in the median, and by about 0.3 e at most, in perchlorates, where our DFT code's match a calculation with all the electrons."}, "notes": ["Sites are numbered by element in the order of the structure's list, and are given only where an element's atoms differ by 0.05 e or more.", "A Bader charge is not an oxidation state: in a salt it's usually smaller, and in an alloy it also counts how the atoms share the space.", "Our own script averages the atoms' charges, and gives any maximum of the density on a bond between two like atoms of a non-metal or metalloid to those atoms.", "Electrons between the atoms, as in an electride, count as an atom's unless the density has a maximum there."], "structure": {"cell": {"a": 4.303, "c": 6.468}, "sites": [["La", "1a", 0, 0, 0], ["Mg", "1b", 0.5, 0.5, 0.3731], ["Ru", "2c", 0.5, 0, 0.6583], ["Ge", "1a", 0, 0, 0.4784], ["Ge", "1b", 0.5, 0.5, 0.8591]], "relaxed_in": "r²SCAN", "starting_structure": "a calculated one from the Open Quantum Materials Database"}, "values": {"mean_charges_e": {"La": 1.43, "Mg": 1.48, "Ru": -0.81, "Ge": -0.64}, "charges_of_unlike_sites_e": {"Ge1": -0.58, "Ge2": -0.7}, "mean_basin_volumes_Å3": {"La": 23.6, "Mg": 8.5, "Ru": 19.9, "Ge": 23.9}}, "ground_state": {"method": "r²SCAN", "program": "our DFT code", "energy_above_hull_meV_per_atom": 47, "magnetic_order": "none"}, "run_times": {"this_property": ["Our DFT code, r²SCAN single point with Bader charges (6 atoms, 720 k-points): 25 s on 4 vCPUs (AMD EPYC)."]}}